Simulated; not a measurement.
{"formula": "Hf5Sn3", "space_group": "P6_3/mcm", "property": "relaxed structure and ground state", "method": {"name": "LAK", "program": "VASP 6.6.1", "in_general": "The crystal is relaxed with density functional theory in VASP, a plane-wave PAW code, using LAK, a meta-GGA functional, with spin. DFT starts from a learned potential's guess (PET-MAD or PET-OMat) where that lies near the starting structure, and from the starting structure too where the guess goes far. A few collinear magnetic orders are tried wherever a moment survives, and the relaxation keeps the starting symmetry unless such an order lowers it. All this is at 0 K, for perfectly ordered crystals, without zero-point energy, spin–orbit coupling, a Hubbard U or long-range dispersion forces. VASP gives the energies, forces and stresses, and our own optimiser moves the atoms and the cell, with the stress corrected for the finite cutoff."}, "values": {"volume_Å3_per_atom": 22.64, "density_g_per_cm3": 11.45, "formation_energy_eV_per_atom": -0.304, "band_gap_eV": 0.0, "magnetic_order": "none"}, "structure": {"cell": {"a": 8.506, "c": 5.782}, "sites": [["Hf", "4d", "1/3", "2/3", 0], ["Hf", "6g", 0.2455, 0, 0.25], ["Sn", "6g", 0.6071, 0, 0.25]], "relaxed_in": "LAK", "starting_structure": "a measured one from the Crystallography Open Database", "before_relaxation": {"space_group": "P6_3/mcm", "cell": {"a": 8.376, "c": 5.737}, "sites": [["Hf", "4d", "1/3", "2/3", 0], ["Hf", "6g", 0.24, 0, 0.25], ["Sn", "6g", 0.615, 0, 0.25]]}}, "measured": ["Measured at an unlisted temperature: a = 8.376 Å and c = 5.737 Å (Monatshefte für Chemie 91, 1174, 1960; COD 1523285). The relaxed volume is 3.9% larger. In the measured cell, the relaxed fractional coordinates put every atom within 0.07 Å of its measured place."], "notes_on_the_results": {"notes": ["Relaxed Hf₅Sn₃: space group P6_3/mcm, 16 atoms in the primitive cell, 22.64 Å³ per atom, 11.45 g/cm³", "Neighbours: Hf1 has 8 Hf (2 at 2.89 and 6 at 3.58 Å) and 6 Sn at 2.99 Å. Hf2 has 5 Sn (2 at 2.92, 1 at 3.08 and 2 at 3.15 Å) and 10 Hf (4 at 3.57, 4 at 3.58 and 2 at 3.62 Å). Sn has 9 Hf at 2.92 to 3.15 Å and 2 Sn at 3.42 Å.", "Formation energy: −0.304 eV per atom, from hcp Hf (space group P6_3/mmc) and grey Sn (space group Fd-3m).", "Magnetism: no moments.", "This is the lowest state found from two collinear starts. On the structure relaxed from parallel spins, rougher runs with fewer k-points give the states these energies in meV per magnetic atom: parallel, −3.5; no moments, 0. With each relaxed and with the full k-points, none of them keeps its moments. The atoms that count as magnetic here are 2/5 of the Hf.", "Band gap (LAK): none, so it is a metal. The density of states at the Fermi level, averaged over about 0.1 eV, is 0.48 per eV per atom."]}, "run_times": {"this_calculation": ["VASP, LAK single point, 3 runs (16 atoms, light settings): from 12 min (96 k-points) to 23 min (96 k-points, spin-polarised) on 4 vCPUs (AMD EPYC), summing to 50 min.", "VASP, LAK single point, 3 runs (16 atoms, 175 k-points): from 6.0 min to 58 min (spin-polarised) on 16 vCPUs (AMD EPYC), summing to 78 min.", "The learned potential PET-OMat, finite-difference Hessian to precondition DFT's relaxation, 2 runs (16 atoms): 8 to 10 s each on 4 vCPUs.", "VASP, LAK relaxation, 2 runs (16 atoms): 9.2 min (96 k-points, 4 steps) and 13 min (175 k-points, 3 steps) on 16 vCPUs.", "VASP, LAK single point with band energies (16 atoms, 175 k-points, bands at 64 k-points): 24 min on 16 vCPUs (AMD EPYC).", "Together these used 36 vCPU-hours."]}}